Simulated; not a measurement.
{"formula": "Tl2InTaCl8", "space_group": "P2/m", "property": "spin–orbit splittings at the band edges", "method": {"name": "r²SCAN with spin–orbit coupling", "program": "dft", "known_error": "In our tests on 11 semiconductors with no atom heavier than tellurium, r²SCAN's split-off energies were typically 5% under the measured ones (in Carrier and Wei, arXiv:cond-mat/0403409), while its gaps are usually too narrow, and its spin splittings have had only one test against measurement (Sakano et al., arXiv:1205.3005)."}, "notes": ["The bands, and so the gap, were made self-consistent with spin–orbit coupling, with no atom moved.", "The crystal has an inversion, which with time reversal keeps every level twofold, so no band's spins are split.", "Coordinates of k are in the reciprocal axes of the conventional cell."], "caution": "The crystal's structure or ground state is in some doubt; see the notes after the results.", "structure": {"cell": {"a": 5.784, "b": 8.556, "c": 7.647, "beta": 85.68}, "sites": [["Tl", "2i", 0, 0.2481, 0], ["In", "1g", 0.5, 0, 0.5], ["Ta", "1h", 0.5, 0.5, 0.5], ["Cl", "2m", 0.2036, 0, 0.1986], ["Cl", "2n", 0.3271, 0.5, 0.2312], ["Cl", "4o", 0.2427, 0.302, 0.6082]], "relaxed_in": "r²SCAN+rVV10", "starting_structure": "a calculated one from the Alexandria database"}, "values": {"r²SCAN_gap_without_the_coupling_eV": 0.92, "r²SCAN_gap_with_the_coupling_eV": 0.87, "valence_top_at": "zone-boundary point k = (0.5, 0.5, 0)", "conduction_bottom_at": "zone-boundary point k = (0.5, 0.5, 0)", "valence_spin_splitting_meV": 0, "valence_spin_splitting_coefficient_α_eV_Å": 0, "conduction_spin_splitting_meV": 0, "conduction_spin_splitting_coefficient_α_eV_Å": 0}, "ground_state": {"method": "r²SCAN+rVV10", "program": "dft", "energy_above_hull_meV_per_atom": 111, "magnetic_order": "none"}, "notes_on_the_results": {"notes": ["Without the coupling, the conduction edge at the zone-boundary point k = (0.5, 0.5, 0) has three levels within 310 meV. With it, the second pair of levels there lies 255 meV higher than the first, and the third 554 meV higher. The closest fit to one threefold level has a split-off energy of 364 meV, with the reverse of the coupling's sign in p orbitals. That doesn't count as a value, since levels so far apart may be unrelated, and fit by chance.", "Without the coupling, the valence edge isn't a threefold level that lies clear of the other bands, so it gets no split-off energy.", "The remaining notes are on the crystal's structure and ground state.", "The crystal's strongest bonds, judged by their lengths, formed layers before its relaxation, and now form a three-dimensional network.", "At its size, the gap in r²SCAN+rVV10 is typically 20 to 40% too narrow, by our tests, and can be under half the real one."]}, "run_times": {"this_property": ["r²SCAN single point, 2 runs (12 atoms): 9 s (24 k-points) and 84 s (112 k-points) on 4 vCPUs (Intel Xeon).", "r²SCAN single point with band energies (12 atoms, 72 k-points, bands at 116 k-points): 9 s on 16 vCPUs (Intel Xeon).", "r²SCAN single point with band energies (12 atoms, 72 k-points, bands at 22 k-points): 43 s on 4 vCPUs (Intel Xeon).", "r²SCAN+SOC single point with band energies (12 atoms, 40 k-points, with a search for the band edges over many further k-points): 13 s on 16 vCPUs (Intel Xeon).", "Together these used 15 vCPU-minutes."]}}